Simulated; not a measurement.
{"step": "Zr(MeCp)(CH3)* → Zr(MeCp)* + CH3*", "abbreviations": {"MeCp": "methylcyclopentadienyl, C6H7"}, "face": "ZrSi₂(021)", "about": "Part of a network of reactions for the thermal atomic layer deposition of ZrSi2 on itself. The slab was cut from the crystal at rev-vdW-DF2's lattice (a = 3.698, b = 14.789, c = 3.674 Å), and is 8.9 Å thick, with its lowest 56% of atoms held and Si outermost. In rev-vdW-DF2 it had the lowest surface energy, by only 2.8%, of 36 endings of 9 low-index faces that aren't polar, each in its smallest cell, at chemical potentials midway between those of the film's equilibria with its two neighbouring solids. In rev-vdW-DF2's tests of this slab with Cl, CO and an adatom, a finer k-mesh than the energies' moved an energy of adsorption by up to 0.02 eV (1.3%), a wider cell (where the site was the same) by 0.03 eV (2.3%), and more held layers by 0.10 eV (7.1%), where the percentages are of those energies' mean size. By rev-vdW-DF2's static energies this ending would take up more Si even at the film's Si-poor limit, so a lone fragment here binds to a face that would probably be partly covered.", "method": "Plane-wave PAW DFT in our DFT code. rev-vdW-DF2 made the structures and vibrations, from starts that learned potentials proposed, and r²SCAN+rVV10, optB88-vdW and RPBE are single points on those structures. optB88-vdW is close kin to rev-vdW-DF2, so their agreement shows little, and RPBE has no dispersion, so it binds large fragments too weakly. A star marks what is adsorbed. Each fragment is alone in its cell on a clean face, where a film that grows is crowded and rough. Energies are electronic, with no zero-point energy unless they say so. The slab is Zr18Si36, with its lowest 30 atoms held, in a cell of 0.92 nm² by 27.5 Å, with a dipole correction. Its k-mesh is 2×2 shifted for structures and 3×3 for energies, which are extrapolated from a Gaussian smearing of 0.2 eV. Each energy had a search for lower electronic states. rev-vdW-DF2's also tested for a magnet, and the other methods have spin only where it found one. Wavenumbers are with the slab held still, so by the reduced mass the stretch of a bond to one of its atoms is too low, by up to about half where that atom is much the lighter. Reactants and products are each at their lowest found, and apart, from runs that aren't among those timed here. Atoms count as bonded within 1.22 times the sum of their covalent radii plus 0.1 Å, and hollows of different stacking aren't told apart.", "search": "The learned potential PET-MAD began 18 scans and 40 guesses with the bonds half made, and refined the lowest, which it also tried at 24 other places. Another learned potential climbed from 32 copies of the lowest tops. DFT tried 2 of the lowest paths, and a lower one may exist. Moves between sites and conformers are taken to be faster than the step. One calculator jumped between all these structures, which is the likely cause of any warning on its trajectory's energy.", "known_errors": ["Against 15 barriers of small molecules on Ru, Rh, Ir and NiAl, derived from measurements (three are those of functionals that match molecular beams, one of them RPBE), the mean absolute error was 0.41 eV (46% of the mean size) in rev-vdW-DF2, 0.50 (55%) in r²SCAN+rVV10, 0.35 (39%) in optB88-vdW and 0.16 (18%) in RPBE. On average rev-vdW-DF2 put the 7 from the gas 0.56 eV (77%) too low, the 5 splittings on the surface 0.29 eV (31%) too low and the 3 recombinations 0.28 eV (22%) too high. In rev-vdW-DF2, 29 differences between them of over 0.2 eV (0.87 on average) were 58% off, and 86% had the right sign. So rev-vdW-DF2 missed our pass mark (0.2 eV and 25%, with differences under 50% off and 85% right in sign). RPBE met it. Trends between faces are barely tested. No measured case had a halogen, a precursor or a large ligand, or was on Mo or a silicide.", "In all 26 whole reactions that were checked against tabulated enthalpies (of metal halides, carbonyls and RuO₄), all four methods put the way from the gaseous precursor to the film too far uphill, by a mean 1.6 to 1.9 eV a molecule (47% to 57% of the mean size). Their spread doesn't show this error, and how it's shared among the steps is unknown.", "A random 162 steps were searched again on PET-MAD alone, about three times as hard and from another seed. In rev-vdW-DF2 its top was over 0.1 eV lower (about 14% of a typical barrier) in 24, and that much higher in 11. Only 10 of the lower ones were converged saddles that lead to the products, and those were at most 0.5 eV lower.", "As a test of the program alone, VASP made r²SCAN+rVV10 single points on the same structures for 1099 steps of smaller fragments without spin. Its barriers differed from our DFT code's by a mean 0.004 eV (0.6% of their mean size), and by at most 0.03."], "outcome": "The top is a saddle that was converged on DFT's forces, with a negative curvature along its mode. DFT relaxations from its two sides gave the structures before and after it. Those could stop at 0.05 eV/Å, so either may be a shelf and no true minimum.", "top_above_the_reactants_eV": {"rev-vdW-DF2": 0.21, "r²SCAN+rVV10": 0.22, "optB88-vdW": 0.19, "RPBE": 0.11, "range": "0.11 eV, 60% of their mean size (0.03 eV without RPBE)"}, "reaction_energy_eV": {"rev-vdW-DF2": -1.12, "r²SCAN+rVV10": -1.23, "optB88-vdW": -1.11, "RPBE": -1.24, "range": "0.13 eV, 11% of their mean size (0.12 eV without RPBE)", "signs": "agree"}, "rates": {"about": "By transition-state theory, at kT/h over the highest in free energy of the top and the two sides, with no tunnelling, diffusion or count of equivalent paths. Where two fragments meet, a constant is per site, and is to be multiplied by both coverages. The adsorbate's atoms vibrate harmonically on a rigid slab, with imaginary modes and those under 50 cm⁻¹ raised to that, which understates the entropy of what is loosely bound.", "°C": [200, 300, 400], "forward": {"rev-vdW-DF2_zero_point_change_to_the_top_eV": 0.01, "rev-vdW-DF2_prefactor_over_the_top_at_300_°C_per_s": "1.3e+13", "log10_rate_constant_per_s": {"rev-vdW-DF2": [10.8, 11.2, 11.5], "r²SCAN+rVV10": [10.7, 11.1, 11.4], "optB88-vdW": [11.0, 11.4, 11.7], "RPBE": [11.9, 12.1, 12.3], "range": [1.2, 1.0, 0.9], "range_without_RPBE": [0.3, 0.3, 0.3]}}, "backward": {"rev-vdW-DF2_zero_point_change_to_the_top_eV": -0.01, "rev-vdW-DF2_prefactor_over_the_top_at_300_°C_per_s": "5.4e+12", "log10_rate_constant_per_s": {"rev-vdW-DF2": [-1.4, 1.1, 2.9], "r²SCAN+rVV10": [-2.5, 0.1, 2.0], "optB88-vdW": [-1.0, 1.4, 3.1], "RPBE": [-1.5, 1.0, 2.8], "range": [1.5, 1.3, 1.1], "range_without_RPBE": [1.5, 1.3, 1.1]}}}, "in_rev-vdW-DF2": {"apart": {"Zr(MeCp)(CH3)*": "Zr to 3 Si and 3 Zr; C to 1 Zr; H to 1 Zr", "Zr(MeCp)*": "Zr to 4 Si and 2 Zr", "CH3*": "C to 1 Si and 1 Zr; H to 1 Zr"}, "along_the_path": {"before": {"eV_against_the_top_on_the_structures_mesh": -0.1, "parting_Zr1–C2_Å": 2.66, "bonded": "Zr to 4 Si and 2 Zr; C to 1 Si"}, "top": {"eV_against_the_top_on_the_structures_mesh": 0.0, "parting_Zr1–C2_Å": 3.22, "bonded": "Zr to 4 Si and 2 Zr; C to 1 Si"}, "after": {"eV_against_the_top_on_the_structures_mesh": -0.46, "parting_Zr1–C2_Å": 3.95, "bonded": "Zr to 4 Si and 3 Zr; C to 1 Si and 1 Zr; H to 1 Zr"}}, "at_the_top": {"bonds_to_the_slab_Å": {"Zr1–Si(s)": [2.64, 2.82, 2.96, 3.09], "Zr1–Zr(s)": [3.06, 3.22], "C2–Si(s)": [1.96]}, "own_bonds_Å": {"Zr1–C10": 2.52, "C6–C10": 1.5, "Zr1–C11": 2.55, "C10–C11": 1.43, "Zr1–C13": 2.56, "C11–C13": 1.42, "Zr1–C15": 2.51, "C13–C15": 1.42, "Zr1–C17": 2.49, "C10–C17": 1.43, "C15–C17": 1.42}, "bader_charge_e": 0.26, "bader_charges_e": {"Zr1": 1.38, "C2": -0.65, "C6": 0.04, "C10": -0.14, "C11": -0.15, "C13": -0.14, "C15": -0.15, "C17": -0.18}, "work_function_eV": {"clean": 4.95, "with_it": 4.03}, "d_band_centre_of_the_bonded_atoms_when_clean_eV": 1.31, "largest_move_of_a_slab_atom_Å": 0.19, "wavenumbers_cm-1": "46i 46 50 71 101 113 116 122 138 173 211 287 299 325 342 461 595 600 621 673 728 780 790 832 839 878 915 962 1014 1026 1037 1053 1193 1220 1229 1330 1367 1373 1379 1380 1398 1430 1449 1469 2890 2929 2977 2986 3012 3013 3119 3124 3134 3145", "structure_Å": "Zr1 0.00 0.00 0.90; C2 -0.40 -3.13 1.54; H3 -1.23 -3.85 1.48; H4 -0.74 -2.32 2.21; H5 0.48 -3.61 1.99; C6 -2.16 -0.34 3.71; H7 -3.02 0.09 3.16; H8 -2.19 -1.43 3.59; H9 -2.32 -0.13 4.79; C10 -0.87 0.26 3.25; C11 -0.68 1.59 2.77; H12 -1.47 2.32 2.63; C13 0.70 1.82 2.55; H14 1.15 2.74 2.19; C15 1.39 0.63 2.89; H16 2.47 0.48 2.84; C17 0.43 -0.33 3.33; H18 0.66 -1.33 3.68; Si(s) 0.41 -0.38 -2.01; Zr(s) -2.28 -0.98 -1.15; Zr(s) -0.12 2.26 -1.16; Si(s) -0.01 -2.56 -0.29; Si(s) 2.16 0.68 -0.46; Si(s) -2.54 1.52 0.02"}}, "run_times": ["a search for a fragment's poses with the learned potential PET-MAD (72 atoms): 951 s on 16 vCPUs (Intel Xeon).", "a search for a step's saddles with the learned potential PET-MAD (72 atoms): 946 s on 16 vCPUs (Intel Xeon).", "rev-vdW-DF2 search for a saddle and its ends in our DFT code, with the learned potential PET-MAD choosing the steps (72 atoms): 608 s on 16 vCPUs (AMD EPYC).", "rev-vdW-DF2 relaxation of a slab in our DFT code (54 atoms): 18 s on 16 vCPUs (AMD EPYC).", "rev-vdW-DF2 single point on a slab in our DFT code, with a search for lower electronic states, 3 runs (54 to 72 atoms): 10 to 330 s each on 16 vCPUs (AMD EPYC, Intel Xeon).", "r²SCAN+rVV10 single point on a slab in our DFT code, with a search for lower electronic states, 2 runs (54 to 72 atoms): 96 to 227 s each on 16 vCPUs (AMD EPYC, Intel Xeon).", "optB88-vdW single point on a slab in our DFT code, with a search for lower electronic states, 2 runs (54 to 72 atoms): 64 to 75 s each on 16 vCPUs (Intel Xeon).", "RPBE single point on a slab in our DFT code, with a search for lower electronic states, 2 runs (54 to 72 atoms): 24 to 42 s each on 16 vCPUs (AMD EPYC, Intel Xeon).", "searches for saddles and their ends with a learned potential, and not DFT (72 atoms): 29 s on one shared H100.", "rev-vdW-DF2 force constants of an adsorbate by finite differences in our DFT code, 3 runs (72 atoms): 315 to 935 s each on 16 vCPUs (AMD EPYC, Intel Xeon)."]}